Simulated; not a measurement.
{"formula": "Ca3Ga2Ge4O14", "space_group": "C2", "property": "second-order optical susceptibility", "method": {"name": "r²SCAN perturbation theory to third order, for the electrons at low frequency with the ions held", "program": "The DFT code, with our own scripts for the figures over directions", "known_error": "In our tests on 17 crystals with gaps over 1.5 eV in r²SCAN, a main entry was typically 15% from the one measured with infrared light and at worst 3 times it, in NaNO₂, and small entries were far rougher."}, "notes": ["The response has local fields but no excitons, and keeps r²SCAN's own gap, which is about 4.0 eV on its k-mesh, though a mesh can miss the band edges.", "d is half of χ⁽²⁾, in Voigt's notation with x along a, y along b and z normal to both. Symmetry, and Kleinman's at low frequency, gives the entries that aren't listed, and all change sign in the inverted crystal.", "A powder's d is Kurtz and Perry's root mean square over orientations, which ignores phase matching. The largest d is a size, without its sign.", "Miller's ratio is the powder's d over the cube of the mean linear susceptibility.", "The remaining notes are on the crystal's structure and ground state.", "The gap in r²SCAN is typically 20 to 30% too narrow, by our tests."], "values": {"powder_d_pm_per_V": 0.92, "largest_d_with_pump_and_harmonic_polarised_alike_pm_per_V": 1.44, "light_polarised_for_that_d": "along b", "d_pm_per_V": {"d22": -1.44, "d16": 1.3, "d23": 0.06, "d14": -0.04}, "refractive_indices_for_light_polarised": {"at θ = 88° from z and φ = 180° from x": 1.812, "along b": 1.814, "at θ = 2° from z and φ = 0° from x": 1.841}, "miller_ratio_pm_per_V": 0.074}, "measured": ["Measured on Ca3Ga2Ge4O14 (P321): refractive index 1.8239 (at 589 nm, greatest principal value)."], "structure": {"cell": {"a": 13.868, "b": 8.166, "c": 4.97, "beta": 91.39}, "sites": [["Ca", "2a", 0, 0, 0], ["Ca", "4c", 0.2137, 0.3821, 0.9998], ["Ga", "4c", 0.1141, 0.7143, 0.4829], ["Ge", "2a", 0, 0.5912, 0], ["Ge", "2b", 0, 0.345, 0.5], ["Ge", "4c", 0.1688, 0.0919, 0.4663], ["O", "4c", 0.0351, 0.7608, 0.7634], ["O", "4c", 0.0681, 0.4384, 0.7556], ["O", "4c", 0.0713, 0.2045, 0.3127], ["O", "4c", 0.1095, 0.5579, 0.2168], ["O", "4c", 0.1539, 0.9033, 0.2997], ["O", "4c", 0.1651, 0.089, 0.8101], ["O", "4c", 0.2308, 0.6812, 0.6817]], "relaxed_in": "r²SCAN", "starting_structure": "a calculated one from the Materials Project"}, "ground_state": {"method": "r²SCAN", "program": "dft", "energy_above_hull_meV_per_atom": 31, "magnetic_order": "none"}, "run_times": {"this_property": ["r²SCAN DFPT Raman tensors and χ⁽²⁾ with their ground state (23 atoms, 16 k-points, 45-point k-mesh for the density and further k-points of its own for the field's response): 1.9 min on 16 vCPUs (AMD EPYC)."]}}